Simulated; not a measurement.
{"formula": "Y8GeAs4S3", "space_group": "R-3m", "property": "plasma frequency and Fermi velocity", "method": {"name": "r²SCAN", "program": "The DFT code and BoltzTraP2 26.3.1", "known_error": "In our tests on 28 metals, its plasma frequencies missed the measured ones by 13% in the median and were mostly too high, most of all in the magnets Fe and FeSn, at 1.7 and 2.6 times the measured."}, "notes": ["BoltzTraP2 interpolated the bands from 417 irreducible k-points. The sums over the Fermi surface are at 300 K, without spin–orbit coupling. The plasma frequency is Drude's, unscreened. All electrons are taken to have one mean free path λ, which isn't calculated. Correlations that make electrons heavier are left out."], "structure": {"cell": {"a": 8.112, "c": 19.833}, "sites": [["Y", "6c", 0, 0, 0.2491], ["Y", "18h", 0.1654, 0.8346, 0.0829], ["Ge", "3a", 0, 0, 0], ["As", "3b", 0, 0, 0.5], ["As", "9d", 0.5, 0, 0.5], ["S", "9e", 0.5, 0, 0]], "relaxed_in": "r²SCAN", "starting_structure": "a calculated one from the Alexandria database"}, "values": {"plasma_frequency_eV": 3.68, "rms_fermi_velocity_1e5_m_per_s": 7.5, "resistivity_times_mean_free_path_1e-16_ohm_m2": 27.4, "lowest_plasma_frequency_eV": 3.66, "highest_plasma_frequency_eV": 3.68, "resistivity_times_mean_free_path_along_best_axis_1e-16_ohm_m2": 27.3, "resistivity_times_mean_free_path_along_worst_axis_1e-16_ohm_m2": 27.6}, "ground_state": {"method": "r²SCAN", "program": "dft", "energy_above_hull_meV_per_atom": 9, "magnetic_order": "none"}, "notes_on_the_results": {"notes": ["The plasma frequency is 3.68 eV in the ab plane and 3.66 along c, with a root mean square of 3.68. On their own k-mesh, these sums have 0.22 states per eV and atom at the Fermi level.", "The resistivity times λ is 27.3 × 10⁻¹⁶ Ω m² in the ab plane and 27.6 along c, with a harmonic mean of 27.4."]}, "run_times": {"this_property": ["r²SCAN single point with band energies, 7 runs (16 atoms, 5×5×5 k-mesh): from 9 s (bands at 32 k-points) to 34 s (bands at 320 k-points) on 16 vCPUs, summing to 2.7 min.", "BoltzTraP2, band interpolation and Boltzmann transport, 4 runs (16 atoms): from 3 s (3 bands, 32 irreducible k-points) to 7 s (4 bands, 417 irreducible k-points) on 4 vCPUs (AMD EPYC), summing to 17 s.", "Together these used 45 vCPU-minutes."]}}